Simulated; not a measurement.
{"formula": "MgAg2In2", "space_group": "Pmmn", "property": "optical response and colour of a metal", "method": {"name": "r²SCAN", "program": "dft", "known_error": "In our tests on 21 metals, its reflectance near 633 nm missed the measured one by 4 percentage points in the median, but by 19 to 28 in copper, TiN and AuAl₂, and in an earlier test by 38 in VN."}, "notes": ["The spectrum is that of independent particles, without local fields or spin–orbit coupling. The free electrons' damping isn't calculated, but taken as 0.1 eV. The transitions between bands are smeared by 0.1 eV, and their lifetimes, which would smooth peaks and dips, are left out.", "A reflectance is a flat surface's at normal incidence, and the colour is that of its mirror reflection in daylight. They and ε are means over polarisations. The film is free-standing and has that mean ε, and the sunlight is AM1.5G. The sphere is far smaller than the wavelength, and a value for a range is a mean over photon energy. The dip is the lowest clear local minimum from 390 to 750 nm, and its place is only rough.", "r²SCAN puts the filled d bands of Ag too high, so any transitions from them begin too low, in a true metal by some tenths of an eV.", "The lowest plasmon is taken as the first energy at which ε₁ rises through zero with an ε₂ under 2, or under 5 if that zero is sharp. The strongest peak of energy loss can lie far higher. Over 8 eV ε₁ often grazes zero, so the plasmon can be many eV wide, and another zero could have counted. Its energy hasn't been tested against measurement."], "values": {"unscreened_plasma_energy_of_free_electrons_eV": 6.82, "least_unscreened_plasma_energy_over_polarisations_eV": 5.63, "polarisation_of_plasmon_and_onset": "along a", "lowest_plasmon_eV": 10.0, "interband_onset_eV": null, "reflectance_percent": {"450 nm": 73, "550 nm": 67, "633 nm": 65, "650 nm": 65}, "permittivity_at_633_nm": {"ε1": -8.3, "ε2": 25}, "dip_in_reflectance": {"wavelength_nm": 630, "reflectance_percent": 65}, "interband_ε2": {"0.5 eV": 39, "0.75 eV": 30, "1 eV": 23, "1.25 eV": 22, "1.5 eV": 24, "2 eV": 24, "3 eV": 9.3, "5 eV": 2.1}, "plasmonic_quality_−ε1/ε2_at_633_nm": 0.34, "colour_CIELAB": {"L*": 86, "a*": -1, "b*": -4, "C*": 5}, "sunlight_absorbed_by_an_opaque_piece_percent": 28, "daylight_through_a_10_nm_film_percent": 16, "width_of_hyperbolic_range_eV": 0.0, "absorption_of_a_small_sphere_in_water_um2_per_um3": {"400 to 700 nm": 12, "700 to 1350 nm": 4.4}, "mean_interband_ε2_from_800_to_2500_nm": 26}, "structure": {"origin_choice": 2, "cell": {"a": 4.691, "b": 4.686, "c": 9.747}, "sites": [["Mg", "2a", 0.25, 0.25, 0.1744], ["Ag", "2b", 0.25, 0.75, 0.002], ["Ag", "2b", 0.25, 0.75, 0.3332], ["In", "2a", 0.25, 0.25, 0.5003], ["In", "2a", 0.25, 0.25, 0.8255]], "relaxed_in": "r²SCAN", "starting_structure": "a calculated one from the Alexandria database"}, "ground_state": {"method": "r²SCAN", "program": "dft", "energy_above_hull_meV_per_atom": 1, "magnetic_order": "none"}, "notes_on_the_results": {"notes": ["The free electrons' plasma energy is 6.82 eV (7.6 along a, 7.1 along b and 5.6 along c). The plasmon is given for light polarised along a, where the crystal conducts best. With the transitions between bands, the lowest plasmon lies at 10.00 eV, where that polarisation's ε₁ rises through zero and ε₂, with the free electrons' part, is 1.0.", "For light polarised along a, the ε₂ of the transitions between bands is already over 1 at 0.3 eV, the lowest energy that is looked at, so no onset is given. A clear window, in which it stays under 1 just above the plasmon, is looked for only where the plasmon lies under 5 eV.", "At 633 nm, depending on the polarisation, it reflects 68% along a, 62% along b and 64% along c, a contrast of 6 points.", "The absorption of a small sphere of it in water has no strong, clear peak between 0.5 and 5 eV, but rises to 241 μm² per μm³ by 5 eV. The sphere's plasmon needs ε₁ near −3.5 and a small ε₂."]}, "run_times": {"this_property": ["r²SCAN single point with independent-particle optics (10 atoms, 294 k-points, 147-point k-mesh for the optics, 137 bands, k·p interpolation between the k-points): 2.5 min on 4 vCPUs (AMD EPYC)."]}}